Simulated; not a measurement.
{"formula": "NiRh8", "space_group": "I4/mmm", "property": "electric field gradients and quadrupole couplings", "method": {"name": "r²SCAN", "program": "dft", "known_error": "In our tests on 74 crystals, none a known magnet or with a U, 83 quadrupole couplings lay typically 10% from the measured ones, but small ones can be far off, and in four salts with nearly degenerate d orbitals Fe's Mössbauer splittings were mostly 1.6 to 3 times too large."}, "notes": ["The gradients are those of the magnetic state, whose order, uneven filling of the orbitals or slight distortion can give a site a gradient or an asymmetry that the structure's symmetry forbids.", "The remaining notes are on the crystal's structure and ground state.", "r²SCAN can give a metal moments that are too large, or that the real one lacks, and can choose the wrong order."], "caution": "Some of these results are doubtful; see the notes after them.", "values": {"sites": null}, "structure": {"cell": {"a": 8.001, "c": 3.772}, "sites": [["Ni", "2a", 0, 0, 0], ["Rh", "8h", 0.3342, 0.3342, 0], ["Rh", "8i", 0.3327, 0, 0]], "relaxed_in": "r²SCAN", "starting_structure": "a calculated one from the Alexandria database"}, "ground_state": {"method": "r²SCAN", "program": "dft", "energy_above_hull_meV_per_atom": 32, "magnetic_order": "antiferromagnetic"}, "notes_on_the_results": {"notes": ["The gradients are for atoms at rest. Vzz is the tensor's principal value of largest size, in 10²¹ V/m², and η its asymmetry. C_Q is the size of eQVzz/h, for ⁶¹Ni, which has spin 3/2 and Q = +162 mb (Stone, IAEA, INDC(NDS)-0833, 2021). A site's number counts its element's sites in the structure's order. None is given as a value, since a gradient at Ni didn't settle.", "The gradient at Ni didn't settle, since its Vzz of about +0.35 changes by 0.09 on a coarser mesh of k-points.", "Vzz at other sites: Rh1 −1.37, Rh2 −0.83.", "At another element's site that isn't called unsure, a coarser mesh of k-points may change the gradient by up to a quarter, or by 0.04 × 10²¹ V/m² where it is small."]}, "run_times": {"this_property": ["r²SCAN single point with electric field gradients, 2 runs (18 atoms, spin-polarised): 48 s (324 k-points) and 71 s (792 k-points) on 16 vCPUs (AMD EPYC)."]}}